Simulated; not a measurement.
{"formula": "BeS", "space_group": "P6_3mc", "property": "shifts of the vibrations at Γ with pressure", "method": {"name": "harmonic modes at Γ, from force constants by perturbation theory in r²SCAN, in cells with 2% less and more volume, with the shape and atoms relaxed", "program": "The DFT code, with our own scripts for the modes and their slopes", "known_error": "In our tests on 14 insulators without moments, half of 62 measured slopes, all under 10 cm⁻¹ per GPa, were met within 0.4, and nine in ten within 1.1."}, "notes": ["A Grüneisen parameter is −d ln ν/d ln V, and a slope is that times the frequency over the bulk modulus, both at zero pressure and 0 K.", "Under 50 cm⁻¹ neither a Grüneisen parameter nor a slope counts as a value, since a small error in the forces can change them much.", "In our tests, two codes' Grüneisen parameters differed by up to 0.15 for lines above 170 cm⁻¹, and mostly by up to 0.4 for those from 90 to 150, and none under 90 was compared. For a line near 90 cm⁻¹ that pressure softens fast, they were −5.9 and −4.4.", "Polar modes are taken at their transverse frequencies.", "The remaining notes are on the crystal's structure and ground state.", "The gap in r²SCAN is typically 20 to 30% too narrow, by our tests."], "values": {"highest_mode_slope_cm-1_per_GPa": 6.5, "highest_mode_gruneisen_parameter": 0.95, "least_gruneisen_parameter_of_modes_from_50_cm-1": -0.2, "modes": [{"frequency_cm-1": 42, "symmetry": "E2", "allowed_in": "Raman", "gruneisen_parameter": null, "slope_cm-1_per_GPa": null, "kinetic_energy_and_motion": "S 78%, Be 22%"}, {"frequency_cm-1": 43, "symmetry": "E2", "allowed_in": "Raman", "gruneisen_parameter": null, "slope_cm-1_per_GPa": null, "kinetic_energy_and_motion": "S 78%, Be 22%"}, {"frequency_cm-1": 80, "symmetry": "B1", "allowed_in": "neither Raman nor infrared", "gruneisen_parameter": 1.1, "slope_cm-1_per_GPa": 0.9, "kinetic_energy_and_motion": "S 79%, Be 21%"}, {"frequency_cm-1": 81, "symmetry": "B1", "allowed_in": "neither Raman nor infrared", "gruneisen_parameter": 1.1, "slope_cm-1_per_GPa": 0.9, "kinetic_energy_and_motion": "S 79%, Be 21%"}, {"frequency_cm-1": 81, "symmetry": "E1", "allowed_in": "Raman and infrared", "gruneisen_parameter": 0.3, "slope_cm-1_per_GPa": 0.2, "kinetic_energy_and_motion": "S 78%, Be 22%"}, {"frequency_cm-1": 82, "symmetry": "E1", "allowed_in": "Raman and infrared", "gruneisen_parameter": 0.3, "slope_cm-1_per_GPa": 0.3, "kinetic_energy_and_motion": "S 78%, Be 22%"}, {"frequency_cm-1": 114, "symmetry": "E2", "allowed_in": "Raman", "gruneisen_parameter": 0.2, "slope_cm-1_per_GPa": 0.2, "kinetic_energy_and_motion": "S 79%, Be 21%"}, {"frequency_cm-1": 115, "symmetry": "E2", "allowed_in": "Raman", "gruneisen_parameter": 0.2, "slope_cm-1_per_GPa": 0.2, "kinetic_energy_and_motion": "S 79%, Be 21%"}, {"frequency_cm-1": 139, "symmetry": "E1", "allowed_in": "Raman and infrared", "gruneisen_parameter": 0.0, "slope_cm-1_per_GPa": 0.0, "kinetic_energy_and_motion": "S 79%, Be 21%"}, {"frequency_cm-1": 140, "symmetry": "E1", "allowed_in": "Raman and infrared", "gruneisen_parameter": 0.1, "slope_cm-1_per_GPa": 0.1, "kinetic_energy_and_motion": "S 79%, Be 21%"}, {"frequency_cm-1": 156, "symmetry": "E2", "allowed_in": "Raman", "gruneisen_parameter": -0.1, "slope_cm-1_per_GPa": -0.1, "kinetic_energy_and_motion": "S 80%, Be 20%"}, {"frequency_cm-1": 157, "symmetry": "A1", "allowed_in": "Raman and infrared", "gruneisen_parameter": 1.1, "slope_cm-1_per_GPa": 1.8, "kinetic_energy_and_motion": "S 80%, Be 20%"}, {"frequency_cm-1": 157, "symmetry": "E2", "allowed_in": "Raman", "gruneisen_parameter": -0.1, "slope_cm-1_per_GPa": -0.1, "kinetic_energy_and_motion": "S 80%, Be 20%"}, {"frequency_cm-1": 158, "symmetry": "A1", "allowed_in": "Raman and infrared", "gruneisen_parameter": 1.1, "slope_cm-1_per_GPa": 1.8, "kinetic_energy_and_motion": "S 80%, Be 20%"}, {"frequency_cm-1": 166, "symmetry": "E1", "allowed_in": "Raman and infrared", "gruneisen_parameter": -0.2, "slope_cm-1_per_GPa": -0.3, "kinetic_energy_and_motion": "S 80%, Be 20%"}, {"frequency_cm-1": 167, "symmetry": "E1", "allowed_in": "Raman and infrared", "gruneisen_parameter": -0.2, "slope_cm-1_per_GPa": -0.3, "kinetic_energy_and_motion": "S 80%, Be 20%"}, {"frequency_cm-1": 170, "symmetry": "E2", "allowed_in": "Raman", "gruneisen_parameter": -0.19, "slope_cm-1_per_GPa": -0.3, "kinetic_energy_and_motion": "S 80%, Be 20%"}, {"frequency_cm-1": 227, "symmetry": "B1", "allowed_in": "neither Raman nor infrared", "gruneisen_parameter": 1.09, "slope_cm-1_per_GPa": 2.5, "kinetic_energy_and_motion": "S 83%, Be 17%"}, {"frequency_cm-1": 228, "symmetry": "B1", "allowed_in": "neither Raman nor infrared", "gruneisen_parameter": 1.11, "slope_cm-1_per_GPa": 2.6, "kinetic_energy_and_motion": "S 83%, Be 17%"}, {"frequency_cm-1": 288, "symmetry": "A1", "allowed_in": "Raman and infrared", "gruneisen_parameter": 1.06, "slope_cm-1_per_GPa": 3.1, "kinetic_energy_and_motion": "S 87%"}, {"frequency_cm-1": 289, "symmetry": "A1", "allowed_in": "Raman and infrared", "gruneisen_parameter": 1.07, "slope_cm-1_per_GPa": 3.2, "kinetic_energy_and_motion": "S 87%"}, {"frequency_cm-1": 335, "symmetry": "B1", "allowed_in": "neither Raman nor infrared", "gruneisen_parameter": 1.03, "slope_cm-1_per_GPa": 3.5, "kinetic_energy_and_motion": "S 92%"}, {"frequency_cm-1": 337, "symmetry": "B1", "allowed_in": "neither Raman nor infrared", "gruneisen_parameter": 1.03, "slope_cm-1_per_GPa": 3.6, "kinetic_energy_and_motion": "S 92%"}, {"frequency_cm-1": 367, "symmetry": "A1", "allowed_in": "Raman and infrared", "gruneisen_parameter": 0.99, "slope_cm-1_per_GPa": 3.7, "kinetic_energy_and_motion": "S 97%"}, {"frequency_cm-1": 368, "symmetry": "A1", "allowed_in": "Raman and infrared", "gruneisen_parameter": 1.0, "slope_cm-1_per_GPa": 3.8, "kinetic_energy_and_motion": "S 97%"}, {"frequency_cm-1": 378, "symmetry": "B1", "allowed_in": "neither Raman nor infrared", "gruneisen_parameter": 0.98, "slope_cm-1_per_GPa": 3.8, "kinetic_energy_and_motion": "S 100%"}, {"frequency_cm-1": 537, "symmetry": "E1", "allowed_in": "Raman and infrared", "gruneisen_parameter": 1.68, "slope_cm-1_per_GPa": 9.2, "kinetic_energy_and_motion": "Be 80%, S 20%; stretches Be–S"}, {"frequency_cm-1": 537, "symmetry": "E2", "allowed_in": "Raman", "gruneisen_parameter": 1.68, "slope_cm-1_per_GPa": 9.2, "kinetic_energy_and_motion": "Be 80%, S 20%; stretches Be–S"}, {"frequency_cm-1": 543, "symmetry": "E1", "allowed_in": "Raman and infrared", "gruneisen_parameter": 1.68, "slope_cm-1_per_GPa": 9.3, "kinetic_energy_and_motion": "Be 80%, S 20%; stretches Be–S"}, {"frequency_cm-1": 544, "symmetry": "E2", "allowed_in": "Raman", "gruneisen_parameter": 1.67, "slope_cm-1_per_GPa": 9.3, "kinetic_energy_and_motion": "Be 80%, S 20%; stretches Be–S"}, {"frequency_cm-1": 545, "symmetry": "E2", "allowed_in": "Raman", "gruneisen_parameter": 1.65, "slope_cm-1_per_GPa": 9.2, "kinetic_energy_and_motion": "Be 80%, S 20%; stretches Be–S"}, {"frequency_cm-1": 547, "symmetry": "E1", "allowed_in": "Raman and infrared", "gruneisen_parameter": 1.62, "slope_cm-1_per_GPa": 9.1, "kinetic_energy_and_motion": "Be 79%, S 21%; stretches Be–S"}, {"frequency_cm-1": 548, "symmetry": "E1", "allowed_in": "Raman and infrared", "gruneisen_parameter": 1.61, "slope_cm-1_per_GPa": 9.0, "kinetic_energy_and_motion": "Be 79%, S 21%; stretches Be–S"}, {"frequency_cm-1": 552, "symmetry": "E2", "allowed_in": "Raman", "gruneisen_parameter": 1.57, "slope_cm-1_per_GPa": 8.9, "kinetic_energy_and_motion": "Be 79%, S 21%; stretches Be–S"}, {"frequency_cm-1": 553, "symmetry": "E2", "allowed_in": "Raman", "gruneisen_parameter": 1.56, "slope_cm-1_per_GPa": 8.8, "kinetic_energy_and_motion": "Be 79%, S 21%; stretches Be–S"}, {"frequency_cm-1": 558, "symmetry": "E1", "allowed_in": "Raman and infrared", "gruneisen_parameter": 1.52, "slope_cm-1_per_GPa": 8.7, "kinetic_energy_and_motion": "Be 78%, S 22%; stretches Be–S"}, {"frequency_cm-1": 558, "symmetry": "E1", "allowed_in": "Raman and infrared", "gruneisen_parameter": 1.52, "slope_cm-1_per_GPa": 8.7, "kinetic_energy_and_motion": "Be 78%, S 22%; stretches Be–S"}, {"frequency_cm-1": 562, "symmetry": "E2", "allowed_in": "Raman", "gruneisen_parameter": 1.49, "slope_cm-1_per_GPa": 8.6, "kinetic_energy_and_motion": "Be 78%, S 22%; stretches Be–S"}, {"frequency_cm-1": 562, "symmetry": "E2", "allowed_in": "Raman", "gruneisen_parameter": 1.5, "slope_cm-1_per_GPa": 8.6, "kinetic_energy_and_motion": "Be 78%, S 22%; stretches Be–S"}, {"frequency_cm-1": 563, "symmetry": "A1", "allowed_in": "Raman and infrared", "gruneisen_parameter": 1.5, "slope_cm-1_per_GPa": 8.7, "kinetic_energy_and_motion": "Be 78%, S 22%; stretches Be–S"}, {"frequency_cm-1": 564, "symmetry": "E1", "allowed_in": "Raman and infrared", "gruneisen_parameter": 1.48, "slope_cm-1_per_GPa": 8.6, "kinetic_energy_and_motion": "Be 78%, S 22%; stretches Be–S"}, {"frequency_cm-1": 615, "symmetry": "B1", "allowed_in": "neither Raman nor infrared", "gruneisen_parameter": 1.09, "slope_cm-1_per_GPa": 6.9, "kinetic_energy_and_motion": "Be 100%; stretches Be–S"}, {"frequency_cm-1": 618, "symmetry": "A1", "allowed_in": "Raman and infrared", "gruneisen_parameter": 1.08, "slope_cm-1_per_GPa": 6.8, "kinetic_energy_and_motion": "Be 97%; stretches Be–S"}, {"frequency_cm-1": 621, "symmetry": "A1", "allowed_in": "Raman and infrared", "gruneisen_parameter": 1.07, "slope_cm-1_per_GPa": 6.8, "kinetic_energy_and_motion": "Be 97%; stretches Be–S"}, {"frequency_cm-1": 629, "symmetry": "B1", "allowed_in": "neither Raman nor infrared", "gruneisen_parameter": 1.04, "slope_cm-1_per_GPa": 6.7, "kinetic_energy_and_motion": "Be 92%; stretches Be–S"}, {"frequency_cm-1": 631, "symmetry": "B1", "allowed_in": "neither Raman nor infrared", "gruneisen_parameter": 1.04, "slope_cm-1_per_GPa": 6.8, "kinetic_energy_and_motion": "Be 92%; stretches Be–S"}, {"frequency_cm-1": 642, "symmetry": "A1", "allowed_in": "Raman and infrared", "gruneisen_parameter": 1.01, "slope_cm-1_per_GPa": 6.6, "kinetic_energy_and_motion": "Be 87%; stretches Be–S"}, {"frequency_cm-1": 644, "symmetry": "A1", "allowed_in": "Raman and infrared", "gruneisen_parameter": 1.01, "slope_cm-1_per_GPa": 6.7, "kinetic_energy_and_motion": "Be 87%; stretches Be–S"}, {"frequency_cm-1": 654, "symmetry": "B1", "allowed_in": "neither Raman nor infrared", "gruneisen_parameter": 0.98, "slope_cm-1_per_GPa": 6.6, "kinetic_energy_and_motion": "Be 83%, S 17%; stretches Be–S"}, {"frequency_cm-1": 656, "symmetry": "B1", "allowed_in": "neither Raman nor infrared", "gruneisen_parameter": 0.98, "slope_cm-1_per_GPa": 6.6, "kinetic_energy_and_motion": "Be 83%, S 17%; stretches Be–S"}, {"frequency_cm-1": 664, "symmetry": "A1", "allowed_in": "Raman and infrared", "gruneisen_parameter": 0.96, "slope_cm-1_per_GPa": 6.5, "kinetic_energy_and_motion": "Be 80%, S 20%; stretches Be–S"}, {"frequency_cm-1": 666, "symmetry": "A1", "allowed_in": "Raman and infrared", "gruneisen_parameter": 0.96, "slope_cm-1_per_GPa": 6.6, "kinetic_energy_and_motion": "Be 80%, S 20%; stretches Be–S"}, {"frequency_cm-1": 671, "symmetry": "B1", "allowed_in": "neither Raman nor infrared", "gruneisen_parameter": 0.95, "slope_cm-1_per_GPa": 6.5, "kinetic_energy_and_motion": "Be 79%, S 21%; stretches Be–S"}, {"frequency_cm-1": 672, "symmetry": "B1", "allowed_in": "neither Raman nor infrared", "gruneisen_parameter": 0.95, "slope_cm-1_per_GPa": 6.5, "kinetic_energy_and_motion": "Be 79%, S 21%; stretches Be–S"}], "bulk_modulus_GPa": 97, "percent_change_of_axes_for_1_percent_of_volume": {"a": 0.34, "c": 0.33}}, "measured": ["Measured on BeS (F-43m): bulk modulus 105 GPa."], "structure": {"cell": {"a": 3.442, "c": 39.393}, "sites": [["Be", "2a", 0, 0, 0], ["Be", "2a", 0, 0, 0.2141], ["Be", "2b", "1/3", "2/3", 0.0714], ["Be", "2b", "1/3", "2/3", 0.2855], ["Be", "2b", "1/3", "2/3", 0.4286], ["Be", "2b", "1/3", "2/3", 0.6428], ["Be", "2b", "1/3", "2/3", 0.857], ["S", "2a", 0, 0, 0.0535], ["S", "2a", 0, 0, 0.2677], ["S", "2b", "1/3", "2/3", 0.1249], ["S", "2b", "1/3", "2/3", 0.339], ["S", "2b", "1/3", "2/3", 0.4821], ["S", "2b", "1/3", "2/3", 0.6963], ["S", "2b", "1/3", "2/3", 0.9107]], "relaxed_in": "r²SCAN", "starting_structure": "a guess, made by putting other elements into another crystal's structure, and relaxing or resizing it with learned potentials"}, "ground_state": {"method": "r²SCAN", "program": "dft", "energy_above_hull_meV_per_atom": 0, "magnetic_order": "none"}, "notes_on_the_results": {"notes": ["A separate calculation of its harmonic spectrum, by frozen waves, found no imaginary mode at its own wavevectors."]}, "run_times": {"this_property": ["r²SCAN relaxation in a fixed cell, 5 runs (28 atoms, 121 k-points): from 11 s (2 steps) to 17 s (3 steps) on 16 vCPUs (AMD EPYC), summing to 73 s.", "r²SCAN DFPT Γ-point phonons with their ground state, 3 runs (28 atoms, 49 k-points): 38 to 61 s each on 16 vCPUs (AMD EPYC), summing to 2.6 min.", "Together these used 62 vCPU-minutes."]}}